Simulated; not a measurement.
{"formula": "NaLi4Cu3F12", "space_group": "Im-3", "property": "relaxed structure and formation energy", "method": {"name": "r²SCAN", "program": "dft", "known_error": "On oxides and halides in our tests, it missed measured formation enthalpies by 0.07 eV per atom and volumes by 1% on average. Its competing phases and elements may have used any of our builds. Put on one zero, their energies agreed within 0.13 meV per atom in nine of ten, but about one magnetic run in fifty ended in another state."}, "notes": ["A learned potential took the relaxation's first steps, and DFT finished it. No distortion of lower symmetry was looked for, except any that an order of spins or orbitals brings, so the crystal may be unstable against one.", "The hull is built from a list of measured and predicted phases of these elements, in the same method. Most of those were relaxed by a learned potential and then loosely by DFT, which in a few left the potential's cell as it was.", "In our tests the cohesive energies of 22 transition metals missed by 0.4 eV per atom on average, and a compound carries its elements' errors in proportion.", "The states at the Fermi level are averaged over about 0.1 eV.", "The formation energy is relative to bcc Na, bcc Li, fcc Cu and F₂ molecules.", "Our list of phases has no other structure of this formula, so none was compared.", "Without a U, r²SCAN can turn an insulating oxide or halide with moments into a metal.", "r²SCAN can give a metal moments that are too large, or that the real one lacks, and can choose the wrong order."], "caution": "Some of these results are doubtful; see the notes after them.", "values": {"formation_energy_eV_per_atom": -2.45, "energy_above_hull_meV_per_atom": 27, "cohesive_energy_eV_per_atom": 3.93, "band_gap_eV": 0.0, "states_at_fermi_level_per_eV_per_atom": 0.76, "unenhanced_sommerfeld_coefficient_mJ_per_K2_per_mol_of_atoms": 1.8, "density_g_per_cm3": 3.92, "volume_Å3_per_atom": 9.93, "magnetic_order": "ferromagnetic", "kind_of_order_is_decided_in_this_method": false, "net_moment_μB_per_formula_unit": 2.0, "dimensions_of_bonding": 3, "is_polar": false, "nearest_neighbours_Å": {"Cu–F": 1.85, "Li–F": 1.99, "Na–F": 2.65}, "neighbours": {"Na": "12 F at 2.65 Å [NaF₁₂ icosahedron]", "Li": "6 F at 1.99 Å [LiF₆ octahedron]", "Cu": "4 F at 1.85 Å [CuF₄ square, angles 87 to 93°]", "F": "1 Cu at 1.85 Å, 2 Li at 1.99 Å and 1 Na at 2.65 Å"}, "shortest_distances_of_other_pairs_Å": {"Na–Li": 3.18, "Li–Cu": 3.18, "Na–Cu": 3.68, "Li–Li": 3.68, "Cu–Cu": 3.68}, "lowest_mixture_of_other_formulas": [{"formula": "LiF", "space_group": "Fm-3m", "share_of_atoms": 0.35, "formation_energy_eV_per_atom": -3.171, "structure_is_from": "the Materials Project"}, {"formula": "Na2Cu2F7", "space_group": "Imma", "share_of_atoms": 0.275, "formation_energy_eV_per_atom": -2.257, "structure_is_from": "Alexandria"}, {"formula": "LiCu2F6", "space_group": "P4_2/mnm", "share_of_atoms": 0.225, "formation_energy_eV_per_atom": -2.099, "structure_is_from": "the Materials Project"}, {"formula": "CuF2", "space_group": "P2_1/c", "share_of_atoms": 0.15, "formation_energy_eV_per_atom": -1.833, "structure_is_from": "the Materials Project"}], "energy_above_that_mixture_meV_per_atom": 27}, "structure": {"cell": {"a": 7.352}, "sites": [["Na", "2a", 0, 0, 0], ["Li", "8c", 0.25, 0.25, 0.25], ["Cu", "6b", 0, 0.5, 0.5], ["F", "24g", 0, 0.1723, 0.3172]], "relaxed_in": "r²SCAN", "before_relaxation": {"source": "a calculated one from the Alexandria database", "space_group": "Im-3", "cell": {"a": 7.513}, "sites": [["Na", "2a", 0, 0, 0], ["Li", "8c", 0.25, 0.25, 0.25], ["Cu", "6b", 0, 0.5, 0.5], ["F", "24g", 0, 0.1704, 0.3178]]}}, "notes_on_the_results": {"notes": ["Another state ties with parallel spins, which are shown by convention.", "Through its 12 F, Na shares faces with 8 Li, and edges with 6 Cu. Through its 6 F, Li shares faces with 2 Na, and corners with 6 Li (Li–F–Li 135°) and 6 Cu. Through its 4 F, Cu shares edges with 2 Na, and corners with 8 Li.", "The magnetic order is undecided, since the lowest states are too close to rank with confidence.", "Its Fermi level lies less than 0.1 eV above a gap of about 0.5 eV, with 2 electrons between them for every 20 atoms, and less than 0.1 eV below a gap of about 1.7 eV, with 1 hole between them for every 20 atoms. A functional without exact exchange, or a high symmetry, can spread out a carrier that the real crystal traps."]}, "run_times": {"relaxation_and_ground_state": ["The learned potential PET-MAD, first guess at the structure, which DFT may not use (20 atoms): 17 s on 4 vCPUs (AMD EPYC).", "r²SCAN single point, 4 runs (20 atoms): from 12 s (5×5×5 k-mesh, light settings) to 23 s (108 k-points, spin-polarised, light settings) on 4 vCPUs (Intel Xeon), summing to 71 s.", "r²SCAN single point, 6 runs (spin-polarised): from 9 s (40 atoms, 54 k-points, light settings) to 44 s (40 atoms, 256 k-points) on 16 vCPUs (Intel Xeon), summing to 2.2 min.", "r²SCAN relaxation (20 atoms, 6×6×6 k-mesh, spin-polarised, 4 steps): 10 s on 16 vCPUs (Intel Xeon).", "r²SCAN single point with band energies, 2 runs (20 atoms, 8×8×8 k-mesh, spin-polarised): 11 s (bands at 90 k-points) and 26 s (bands at 25 k-points) on 16 vCPUs.", "Together these used 54 vCPU-minutes."]}}